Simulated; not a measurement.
{"formula": "CoRh4Ga5", "space_group": "P4/mmm", "property": "plasma frequency and Fermi velocity", "method": {"name": "r²SCAN", "program": "The DFT code and BoltzTraP2 26.3.1", "known_error": "In our tests on 28 metals, its plasma frequencies missed the measured ones by 13% in the median and were mostly too high, most of all in the magnets Fe and FeSn, at 1.7 and 2.6 times the measured."}, "notes": ["BoltzTraP2 interpolated the bands from 952 irreducible k-points. The sums over the Fermi surface are at 300 K, without spin–orbit coupling. The plasma frequency is Drude's, unscreened. All electrons are taken to have one mean free path λ, which isn't calculated. Correlations that make electrons heavier are left out.", "These are the figures of the magnetic order that is given, and can change much with that order.", "The remaining notes are on the crystal's structure and ground state.", "r²SCAN can give a metal moments that are too large, or that the real one lacks, and can choose the wrong order."], "caution": "The crystal's structure or ground state is in some doubt; see the notes after the results.", "values": {"plasma_frequency_eV": 4.28, "rms_fermi_velocity_1e5_m_per_s": 5.98, "resistivity_times_mean_free_path_1e-16_ohm_m2": 18.0, "lowest_plasma_frequency_eV": 3.34, "highest_plasma_frequency_eV": 4.68, "resistivity_times_mean_free_path_along_best_axis_1e-16_ohm_m2": 15.0, "resistivity_times_mean_free_path_along_worst_axis_1e-16_ohm_m2": 29.6, "spin_polarisation_of_current_percent": 9}, "structure": {"cell": {"a": 2.976, "c": 14.918}, "sites": [["Co", "1a", 0, 0, 0], ["Rh", "2g", 0, 0, 0.1959], ["Rh", "2g", 0, 0, 0.3988], ["Ga", "1d", 0.5, 0.5, 0.5], ["Ga", "2h", 0.5, 0.5, 0.0909], ["Ga", "2h", 0.5, 0.5, 0.2956]], "relaxed_in": "r²SCAN", "starting_structure": "a calculated one from the Alexandria database"}, "ground_state": {"method": "r²SCAN", "program": "dft", "energy_above_hull_meV_per_atom": 0, "magnetic_order": "ferromagnetic", "kind_of_order_is_decided_in_this_method": false}, "notes_on_the_results": {"notes": ["The plasma frequency is 4.68 eV in the ab plane and 3.34 along c, with a root mean square of 4.28.", "The resistivity times λ is 15.0 × 10⁻¹⁶ Ω m² in the ab plane and 29.6 along c, with a harmonic mean of 18.0.", "The mean plasma frequency is 3.17 eV for the majority spin and 2.88 eV for the minority spin, which add in squares. In these sums the two spins have 0.15 and 0.11 states per eV and atom, with root-mean-square velocities of 5.84 and 6.15 × 10⁵ m/s. With one relaxation time, the current's spin polarisation is 9%, in favour of the majority spin.", "The remaining notes are on the crystal's structure and ground state.", "The magnetic order is undecided, since the lowest states are too close to rank with confidence."]}, "run_times": {"this_property": ["r²SCAN single point with band energies, 8 runs (10 atoms, 784 k-points, spin-polarised): from 17 s (bands at 77 k-points) to 44 s (bands at 390 k-points) on 16 vCPUs (AMD EPYC), summing to 3.8 min.", "BoltzTraP2, band interpolation and Boltzmann transport, 4 runs (10 atoms, 25 bands): from 12 s (156 irreducible k-points) to 19 s (952 irreducible k-points) on 4 vCPUs (Intel Xeon), summing to 63 s.", "Together these used 64 vCPU-minutes."]}}